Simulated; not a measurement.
{"material": "amorphous Si₂₈Sr₂₆Al₂₃Zr₂₃ oxynitride with 44% N", "nominal_atomic_percent": {"Al": 9.86, "N": 25.13, "O": 31.99, "Si": 12.01, "Sr": 11.15, "Zr": 9.86}, "how_its_cells_were_made": "The learned potential PET-MAD-S 1.6 cooled 6 melts of about 102 atoms (starting temperature 4100 to 4400 K) at 90 to 97 K/ps, with its pressure corrected to DFT's, to 45% of their starting temperature, and then to 300 K in a few ps. VASP, in r²SCAN+rVV10 without spin, then relaxed each glass's atoms and volume at 0 K. Springs kept the hot anions from pairing. So fast a quench leaves more disorder than a real glass has, and the composition may really crystallise or unmix.", "cell": "Number 2 of 6. One cell's values scatter about the glass's.", "atoms_in_the_cell": {"Al": 10, "N": 26, "O": 32, "Si": 12, "Sr": 12, "Zr": 10}, "structure": {"method": "A learned potential's quench, last relaxed in r²SCAN+rVV10 by our DFT code.", "cubic_cell_side_angstrom": 11.262, "positions_angstrom": {"Al": [[10.48, 3.16, 0.96], [3.25, 4.15, 4.68], [8.94, 10.53, 8.91], [0.14, 5.55, 10.45], [5.38, 6.41, 5.66], [8.72, 4.02, 2.92], [8.12, 1.22, 1.79], [4.66, 1.64, 5.79], [5.7, 9.24, 9.86], [5.69, 10.99, 1.15]], "N": [[6.28, 2.28, 6.42], [4.43, 4.19, 3.24], [2.03, 9.46, 9.78], [2.49, 0.06, 4.24], [4.53, 10.08, 11.14], [4.96, 5.01, 8.77], [4.64, 10.24, 2.54], [6.27, 1.4, 1.47], [7.49, 9.67, 9.82], [10.89, 2.1, 10.79], [5.42, 7.46, 9.82], [5.77, 5.23, 0.32], [5.4, 7.51, 7.11], [4.96, 7.6, 1.29], [0.66, 9.32, 3.75], [2.36, 8.81, 1.36], [8.46, 4.51, 8.23], [3.12, 1.37, 2.01], [9.07, 8.09, 2.94], [7.69, 7.38, 0.22], [3.13, 8.78, 5.31], [8.63, 3.02, 4.52], [8.84, 2.87, 1.58], [0.11, 11.07, 1.27], [6.43, 4.99, 5.86], [11.16, 7.38, 10.6]], "O": [[10.78, 3.98, 6.56], [1.52, 4.2, 4.5], [0.26, 7.36, 2.03], [4.19, 3.28, 11.12], [9.91, 6.49, 7.06], [3.19, 0.74, 9.43], [9.38, 9.42, 7.64], [9.55, 9.13, 0.6], [0.09, 1.45, 4.57], [11.16, 4.96, 8.82], [4.1, 0.27, 6.69], [8.62, 11.26, 3.15], [6.39, 10.09, 5.77], [4.61, 9.92, 8.65], [1.05, 10.23, 6.33], [2.28, 7.04, 3.51], [7.05, 9.86, 1.22], [10.21, 4.94, 3.34], [10.35, 4.98, 0.53], [5.61, 7.1, 4.08], [8.83, 0.46, 0.33], [6.26, 3.04, 9.64], [4.92, 1.35, 4.04], [3.05, 6.86, 8.4], [8.31, 0.81, 8.37], [1.24, 6.89, 5.99], [10.5, 10.69, 9.95], [7.22, 4.91, 2.98], [3.44, 2.95, 5.96], [0.53, 2.81, 2.15], [3.58, 5.87, 5.46], [1.68, 4.9, 11.0]], "Si": [[4.05, 9.1, 1.38], [2.57, 7.19, 5.14], [4.68, 6.7, 8.45], [6.04, 6.9, 0.04], [3.36, 10.44, 9.78], [3.83, 0.33, 3.25], [1.82, 9.91, 4.94], [5.29, 4.21, 10.29], [9.97, 4.97, 7.66], [10.43, 0.55, 11.22], [1.46, 8.25, 2.67], [7.95, 9.11, 0.11]], "Sr": [[1.32, 5.08, 2.22], [7.98, 7.49, 8.18], [8.34, 0.58, 5.89], [10.37, 6.96, 4.74], [1.77, 1.09, 6.79], [5.83, 0.89, 8.64], [1.97, 4.98, 7.39], [6.76, 9.11, 3.55], [0.39, 8.44, 7.85], [8.6, 2.7, 10.02], [2.89, 6.96, 10.77], [2.04, 2.31, 10.87]], "Zr": [[4.73, 9.52, 6.53], [0.58, 9.25, 11.12], [1.1, 0.96, 2.8], [10.79, 3.36, 4.65], [9.63, 7.0, 1.13], [6.64, 3.43, 4.66], [4.7, 2.64, 1.73], [6.59, 4.03, 7.65], [5.51, 5.83, 2.54], [9.95, 9.85, 2.63]]}}, "density": {"method": "The volume that VASP's r²SCAN+rVV10 gave after the learned potential's quench.", "known_error": "It was 4% from the measured density (root mean square) in 45 oxide glasses and dense films.", "g_per_cm3": 4.01}, "thermal_conductivity": {"method": "Calculated by the harmonic theory of Allen and Feldman, in r²SCAN+rVV10 without spin, by our plane-wave PAW DFT code. That relaxed the cell's atoms again at its volume, to 0.003 eV/Å, and found its force constants by perturbation theory, at 500 eV and Γ. They were interpolated to 4×4×4 wavevectors, with the long-ranged forces of the Born charges. A mode's diffusivity sums its couplings to the others by the heat flux, and we gave that sum's delta function a Gaussian's standard deviation of 1.2 meV, which is four spacings of the lower half of the modes. The modes have Bose–Einstein statistics, and the structure is frozen at every temperature. Anharmonicity, the long free paths of sound waves, any electrons' heat and a film's interfaces are left out.", "known_error": "It usually reads low, and it failed its check on films. For about 55 bulk oxide glasses at room temperature, it gave a median 0.8 of the measured value, and 0.65 to 1.1 for eight in ten. About a quarter of those were measured as diffusivities, which we multiplied by our own heat capacities. For 19 oxide and nitride films the median was 0.8 too, but that range was 0.5 to 1.6, and it predicted the changes between one laboratory's films no better than assuming none. In–Zn and In–Ga–Zn oxides read 0.45 to 0.75, and no oxide of Hf or Zr could be checked. Other temperatures are nearly unchecked, and the cold values can be much lower still, as Si₃N₄'s was at 100 K.", "at_300_k_w_per_m_k": 0.697, "along_x_y_and_z_at_300_k_w_per_m_k": [0.701, 0.722, 0.667], "by_temperature_w_per_m_k": {"100 K": 0.362, "150 K": 0.489, "200 K": 0.58, "250 K": 0.647, "300 K": 0.697, "400 K": 0.762, "500 K": 0.8, "600 K": 0.824}}, "dielectric_response": {"method": "Perturbation theory in r²SCAN+rVV10 by our DFT code, on a shifted 2×2×2 mesh, with the ions' part from the harmonic modes at Γ. One soft mode can dominate that part in a cell.", "known_error": "These weren't themselves checked against measurements. In 356 oxide cells both constants were a median 2% above those of a method in VASP, whose static constant erred by about 25% against measured oxides. That one was 1.6 to 1.8 times too high for five of nine films with much La or Zr, and only 0.4 to 0.6 of the four highest measured constants, those of Nb₂O₅, SrTa₂O₆, LaLuO₃ and a bismuth borate.", "electronic_dielectric_constant": 3.93, "static_dielectric_constant": 15.2, "mean_born_charges_e": {"Al": 2.65, "N": -2.58, "O": -2.19, "Si": 3.15, "Sr": 2.51, "Zr": 4.27}}, "run_times": ["r²SCAN+rVV10 relaxation, perturbation theory with a field and Allen–Feldman sums in our DFT code (102 atoms): 572 s on 16 vCPUs (AMD EPYC)."]}